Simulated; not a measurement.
{"formula": "V4O3F9", "space_group": "P1", "property": "Bader charges", "method": {"name": "r²SCAN+U (U = 1 eV on V), with Bader's analysis of the density", "program": "our DFT code", "known_error": "In our tests on over 100 crystals, our DFT code's and VASP's mean charges of an element differed by 0.01 e in the median, and by about 0.3 e at most, in perchlorates, where our DFT code's match a calculation with all the electrons."}, "notes": ["Sites are numbered by element in the order of the structure's list, and are given only where an element's atoms differ by 0.05 e or more.", "A Bader charge is not an oxidation state: in a salt it's usually smaller, and in an alloy it also counts how the atoms share the space.", "Our own script averages the atoms' charges, and gives any maximum of the density on a bond between two like atoms of a non-metal or metalloid to those atoms.", "The remaining notes are on the crystal's structure and ground state.", "In our tests on five chlorides and bromides, the gap in r²SCAN with a U was up to 1.5 eV too narrow. We have tested no fluoride, whose gap may be several eV too narrow.", "r²SCAN+U can choose the wrong magnetic order, or give one to a crystal that really has none."], "caution": "The crystal's structure or ground state is in some doubt; see the notes after the results.", "values": {"mean_charges_e": {"V": 2.28, "O": -0.9, "F": -0.71}, "charges_of_unlike_sites_e": {"V1": 2.29, "V2": 2.32, "V3": 2.2, "V4": 2.29, "V5": 2.3, "V6": 2.2, "V7": 2.29, "V8": 2.32}, "mean_basin_volumes_Å3": {"V": 7.1, "O": 14.8, "F": 13.9}}, "structure": {"cell": {"a": 5.095, "b": 5.293, "c": 17.176, "alpha": 89.39, "beta": 81.5, "gamma": 61.18}, "sites": [["V", "1a", 0, 0, 0], ["V", "1a", 0.0205, 0.4969, 0.4973], ["V", "1a", 0.2963, 0.3619, 0.1223], ["V", "1a", 0.3224, 0.8676, 0.6212], ["V", "1a", 0.517, 0.7261, 0.2407], ["V", "1a", 0.5417, 0.2295, 0.747], ["V", "1a", 0.7681, 0.5902, 0.8714], ["V", "1a", 0.8086, 0.096, 0.3626], ["O", "1a", 0.1006, 0.9553, 0.2904], ["O", "1a", 0.4401, 0.5851, 0.1667], ["O", "1a", 0.4358, 0.062, 0.6651], ["O", "1a", 0.6404, 0.1911, 0.039], ["O", "1a", 0.6443, 0.3997, 0.8308], ["O", "1a", 0.6613, 0.6821, 0.5392], ["F", "1a", 0.0146, 0.8035, 0.434], ["F", "1a", 0.0214, 0.2951, 0.936], ["F", "1a", 0.0644, 0.6613, 0.0588], ["F", "1a", 0.0894, 0.1502, 0.5526], ["F", "1a", 0.1209, 0.4645, 0.7884], ["F", "1a", 0.1346, 0.1308, 0.0846], ["F", "1a", 0.1654, 0.6238, 0.5779], ["F", "1a", 0.4544, 0.7705, 0.9612], ["F", "1a", 0.46, 0.2669, 0.4514], ["F", "1a", 0.52, 0.0467, 0.1856], ["F", "1a", 0.5226, 0.532, 0.683], ["F", "1a", 0.546, 0.4298, 0.3106], ["F", "1a", 0.5572, 0.9332, 0.8145], ["F", "1a", 0.6089, 0.8944, 0.3303], ["F", "1a", 0.9482, 0.3364, 0.4079], ["F", "1a", 0.9538, 0.5152, 0.2111], ["F", "1a", 0.9582, 0.8174, 0.9113], ["F", "1a", 0.9579, 0.9953, 0.7032]], "relaxed_in": "r²SCAN+U (U = 1 eV on V)", "starting_structure": "a calculated one from the Materials Project"}, "ground_state": {"method": "r²SCAN+U", "program": "our DFT code", "energy_above_hull_meV_per_atom": 2, "magnetic_order": "ferrimagnetic", "kind_of_order_is_decided_in_this_method": false}, "notes_on_the_results": {"notes": ["The remaining notes are on the crystal's structure and ground state.", "The magnetic order is undecided, since the lowest states are too close to rank with confidence."]}, "run_times": {"this_property": ["Our DFT code, r²SCAN+U single point with Bader charges (32 atoms, 112 k-points, spin-polarised): 3.7 min on 16 vCPUs (Intel Xeon)."]}}